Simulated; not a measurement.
{"formula": "Cs3HSe2O8", "space_group": "C2/c", "property": "Bader charges", "method": {"name": "r²SCAN, with Bader's analysis of the density", "program": "our DFT code", "known_error": "In our tests on over 100 crystals, our DFT code's and VASP's mean charges of an element differed by 0.01 e in the median, and by about 0.3 e at most, in perchlorates, where our DFT code's match a calculation with all the electrons."}, "notes": ["A Bader charge is not an oxidation state: in a salt it's usually smaller, and in an alloy it also counts how the atoms share the space.", "Our own script averages the atoms' charges, and gives any maximum of the density on a bond between two like atoms of a non-metal or metalloid to those atoms.", "The remaining notes are on the crystal's structure and ground state.", "The gap in r²SCAN is typically 20 to 30% too narrow, by our tests."], "values": {"mean_charges_e": {"Cs": 0.91, "H": 0.64, "Se": 2.93, "O": -1.15}, "mean_basin_volumes_Å3": {"Cs": 35.9, "H": 1.2, "Se": 8.7, "O": 18.5}}, "structure": {"cell": {"a": 16.083, "b": 6.425, "c": 10.975, "beta": 102.67}, "sites": [["Cs", "4e", 0, 0.2515, 0.25], ["Cs", "8f", 0.1903, 0.2784, 0.6526], ["H", "4a", 0, 0, 0], ["Se", "8f", 0.1161, 0.2129, 0.9663], ["O", "8f", 0.0098, 0.1623, 0.9484], ["O", "8f", 0.1243, 0.4329, 0.8958], ["O", "8f", 0.1552, 0.2265, 0.1172], ["O", "8f", 0.156, 0.0166, 0.903]], "relaxed_in": "r²SCAN", "starting_structure": "a calculated one from the Materials Project"}, "ground_state": {"method": "r²SCAN", "program": "our DFT code", "energy_above_hull_meV_per_atom": 0, "magnetic_order": "none"}, "run_times": {"this_property": ["Our DFT code, r²SCAN single point with Bader charges (28 atoms, 72 k-points): 29 s on 16 vCPUs (AMD EPYC)."]}}